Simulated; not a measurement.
{"formula": "K2Zn(CN)4", "space_group": "Fd-3m", "property": "relaxed structure and ground state", "method": {"name": "r²SCAN+rVV10", "program": "dft", "in_general": "The crystal is relaxed with density functional theory in a plane-wave PAW code, using r²SCAN+rVV10, with spin. That is r²SCAN, a meta-GGA functional, with the nonlocal rVV10 term for dispersion forces. DFT starts from a learned potential's guess (PET-MAD or PET-OMat) where that lies near the starting structure, and from the starting structure too where the guess goes far. A few collinear magnetic orders are tried wherever a moment survives, and the relaxation keeps the starting symmetry unless such an order lowers it. All this is at 0 K, for perfectly ordered crystals, without zero-point energy, spin–orbit coupling or a Hubbard U."}, "values": {"volume_Å3_per_atom": 21.7, "density_g_per_cm3": 1.72, "formation_energy_eV_per_atom": -0.195, "cohesive_energy_eV_per_atom": 5.06, "band_gap_eV": 6.5, "least_direct_gap_eV": 6.57, "magnetic_order": "none"}, "structure": {"origin_choice": 2, "cell": {"a": 12.407}, "sites": [["K", "16c", 0, 0, 0], ["Zn", "8b", 0.375, 0.375, 0.375], ["C", "32e", 0.2824, 0.2824, 0.2824], ["N", "32e", 0.2283, 0.2283, 0.2283]], "relaxed_in": "r²SCAN+rVV10", "starting_structure": "a calculated one from the Materials Project", "before_relaxation": {"space_group": "Fd-3m", "origin_choice": 2, "cell": {"a": 12.698}, "sites": [["K", "16c", 0, 0, 0], ["Zn", "8b", 0.375, 0.375, 0.375], ["C", "32e", 0.2835, 0.2835, 0.2835], ["N", "32e", 0.2301, 0.2301, 0.2301]]}}, "notes_on_the_results": {"notes": ["Relaxed K₂Zn(CN)₄: space group Fd-3m, 22 atoms in the primitive cell, 21.70 Å³ per atom, 1.72 g/cm³", "Neighbours: K has 6 N at 2.86 Å [KN₆ octahedron, angles 79 to 101°]. Zn has 4 C at 1.99 Å [ZnC₄ tetrahedron]. C has 1 N at 1.16 Å and 1 Zn at 1.99 Å (N–C–Zn 180°). N has 1 C at 1.16 Å and 3 K at 2.86 Å.", "Formation energy: −0.195 eV per atom, from bcc K (space group Im-3m), hcp Zn (space group P6_3/mmc), graphite (space group P6_3/mmc) and N₂ molecules.", "Magnetism: no moments survive from a start with parallel spins.", "Band gap (r²SCAN+rVV10): 6.50 eV, indirect, from X to Γ. The least direct gap is 6.57 eV, at X."]}, "run_times": {"this_calculation": ["The learned potential PET-MAD, first guess at the structure, which DFT may not use (22 atoms): 9 s on 4 vCPUs (AMD EPYC).", "r²SCAN+rVV10 single point, 2 runs (22 atoms): 9 s (5×5×5 k-mesh) and 20 s (3×3×3 k-mesh, spin-polarised) on 4 vCPUs.", "r²SCAN+rVV10 relaxation (22 atoms, 3×3×3 k-mesh, 6 steps): 10 s on 16 vCPUs (AMD EPYC).", "r²SCAN+rVV10 single point with band energies, 2 runs (22 atoms, 3×3×3 k-mesh): 6 s (bands at 18 k-points) and 16 s (bands at 22 k-points) on 16 vCPUs.", "r²SCAN+rVV10 single point with band energies (22 atoms, 3×3×3 k-mesh, bands at 11 k-points): 11 s on 4 vCPUs (AMD EPYC).", "Together these used 12 vCPU-minutes."]}}